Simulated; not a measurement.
{"formula": "CdZn2Te3", "space_group": "Cc", "property": "point defect", "of": {"defect": "F on Te's site", "site": ["Te", "4a", 0.133, 0.2598, 0.8716]}, "method": {"name": "HSE06 supercell at one k-point, with the atoms held where r²SCAN+rVV10 left them after a search in PBEsol, and corrected for its size", "program": "VASP 6.6.1, with our DFT code for the band gap and the permittivities, and pydefect 0.10.1 for the correction"}, "notes": ["Charges from +1 to −1 were calculated, in a supercell of 48 atoms whose images lie 11.6 Å apart. There, at one mean-value k-point, away from Γ, VASP relaxed 14 defect structures with PBEsol, and then, with r²SCAN+rVV10, the best at each charge that the defect held. A relaxation stops, often at its first step in the second functional, once it is predicted to gain under 4 meV more in the first or 8 meV in the second, and that gain is counted. One that runs out of steps may have up to 50 meV left. The size correction (after Kumagai and Oba) uses a static permittivity of 10.4 to 10.5 by axis. Of three sites it is on the one that is lowest at a charge of +1, by 0.00 and 0.03 eV in PBEsol. Its other charges were started only there, and on another site its levels may differ.", "Only the nearest neighbours are listed, so longer bonds may be left out.", "The remaining notes are on the crystal's structure and ground state.", "The gap in r²SCAN+rVV10 is typically 20 to 30% too narrow, by our tests.", "With spin–orbit coupling a gap in r²SCAN+rVV10 is usually too narrow, so it needn't be nearer the real one than the gap without."], "caution": "Some of these results are doubtful; see the notes after them.", "structure": {"cell": {"a": 7.614, "b": 13.23, "c": 7.596, "beta": 109.18}, "sites": [["Cd", "4a", 0, 0.086, 0], ["Zn", "4a", 0.0006, 0.4169, 0.0019], ["Zn", "4a", 0.0008, 0.2542, 0.5026], ["Te", "4a", 0.1092, 0.4183, 0.3699], ["Te", "4a", 0.133, 0.2598, 0.8716], ["Te", "4a", 0.1357, 0.0927, 0.3904]], "relaxed_in": "r²SCAN+rVV10", "starting_structure": "a calculated one from the Alexandria database"}, "values": {"host_band_gap_eV": 2.01, "stable_charges": [1, -1], "transition_levels": [{"charges": "+1/-1", "above_valence_band_eV": 1.3, "below_conduction_band_eV": 0.71}]}, "ground_state": {"method": "r²SCAN+rVV10", "program": "our DFT code", "energy_above_hull_meV_per_atom": 5, "magnetic_order": "none"}, "notes_on_the_results": {"notes": ["VASP then ran HSE06 on three of the defect's structures and on the perfect cell, with the atoms held. Those are the states that were stable in r²SCAN or might become so, and the hybrid hasn't tested any other charge. The valence-band top is the perfect cell's highest level, moved by r²SCAN's step from its k-point to the true top, and the gap of 2.0 eV is HSE06's by our DFT code. These values leave out spin–orbit coupling, which narrows the ground state's gap by 0.27 eV.", "As the Fermi level rises through the gap, the defect's charge goes from +1 to −1. (+1/−1) lies 1.30 eV above the valence-band top and 0.71 eV below the conduction-band bottom. It takes more than one electron at once (negative U), and there the charge 0 lies 0.45 eV higher.", "Counting from the valence-band top, the study from r²SCAN+rVV10's energies, in the same gap, has (+1/−1) at 1.11 eV.", "At a charge of +1, it has 2 Zn at 2.01 Å, where Te had 3 Zn at 2.65 Å and 1 Cd at 2.81 Å (of which 1 Cd is now 3.89 Å away and 1 Zn is now 4.09 Å away), and lies 1.0 Å off the site. At a charge of −1, it has 2 Zn at 2.01 Å, where Te had 3 Zn at 2.65 Å and 1 Cd at 2.81 Å (of which 1 Cd is now 3.03 Å away and 1 Zn is now 3.33 Å away), and lies 1.3 Å off the site, and one Zn atom has moved 0.9 Å off its site.", "Not every starting structure settled in the search for a distortion that traps an electron at a charge of +1, so a lower state at a charge of 0 may have been missed."], "on_the_method": {"known_error": "Twenty donors' levels were 0.13 eV from measured ones on average, but the eight deeper than 0.1 eV were 0.3 off and the worst 1.2."}}, "run_times": {"this_property": ["Our DFT code, r²SCAN single point, 2 runs (12 atoms): 14 s (3×3×3 k-mesh) and 1.9 min (5×5×5 k-mesh) on 4 vCPUs.", "Our DFT code, r²SCAN single point with band energies (12 atoms, 3×3×3 k-mesh, bands at 72 k-points): 14 s on 16 vCPUs (AMD EPYC).", "Our DFT code, r²SCAN single point with band energies (12 atoms, 3×3×3 k-mesh, bands at 5 k-points): 17 s on 4 vCPUs (Intel Xeon Platinum 8488C).", "Our DFT code, HSE06 single point (12 atoms, 3×3×3 k-mesh): 80 s on 16 vCPUs (Intel Xeon).", "Our DFT code, r²SCAN single point with band energies (12 atoms, 4×4×4 k-mesh, bands at 4 k-points): 27 s on 4 vCPUs (Intel Xeon Platinum 8488C).", "Our DFT code, r²SCAN DFPT Γ-point phonons, permittivity and Born charges with their ground state (12 atoms, 36 k-points, 135-point k-mesh for the density and further k-points of its own for the field's response): 2.5 min on 16 vCPUs (AMD EPYC).", "pydefect, finite-size charge corrections, 14 runs: 2 to 3 s each on 4 vCPUs (AMD EPYC), summing to 29 s.", "Its runs, timed or not, include those on the perfect crystal, and the semilocal search for the defect's structures."]}}